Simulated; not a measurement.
{"formula": "Mg2Ga9Al", "space_group": "P4/mmm", "property": "orbital make-up of the electronic states", "method": {"name": "r²SCAN, with Löwdin's projections of the states", "program": "our DFT code", "known_error": "In our tests on 61 crystals, our DFT code and VASP agreed within 0.05 eV on a centre and 1 point on a share nine times in ten, but another choice of orbitals often changes a share by 10 to 60% of itself, and typically moves a centre by 0.1 eV, or by 0.3 for an early metal's d and 0.7 for a metal's p."}, "notes": ["Our DFT code projects the states on free atoms' orbitals, made orthogonal by Löwdin's method, and our own script averages over energy, so counts and shares are approximate.", "A shell's centre is the mean energy of the middle 80% of its filled states, over all its element's atoms, and its marks are the means around their 10% and 90% points. Its count includes its share of the bonds, so a formally empty shell has one too.", "Energies are from the Fermi level, and states are counted down to −17 eV. A shell may have gaps between its marks, so its centre is a mean and needn't be a level. Weight in a distant band can pull a mark far out, and the centre too.", "Densities of states are of both spins, and are converged to about 5%, except beside narrow peaks and in dips. Those at the Fermi level are averaged over about 0.1 eV, so beside a steep edge they take in its tail.", "The rest of the states lies in shells that aren't named, such as most elements' outer s, or in no orbital, as between the atoms. Most metals' empty p shells aren't projected on, so their neighbours' counts and shares take in part of that weight."], "structure": {"cell": {"a": 4.143, "c": 12.319}, "sites": [["Mg", "2g", 0, 0, 0.3323], ["Ga", "1c", 0.5, 0.5, 0], ["Ga", "2e", 0, 0.5, 0.5], ["Ga", "2h", 0.5, 0.5, 0.3332], ["Ga", "4i", 0, 0.5, 0.162], ["Al", "1a", 0, 0, 0]], "relaxed_in": "r²SCAN", "starting_structure": "a calculated one from the Alexandria database"}, "values": {"filled_shells": {"Ga 4s": {"electrons_per_atom": 1.3, "centre_eV": -5.58, "lower_mark_eV": -10.0, "upper_mark_eV": -1.1}, "Ga 4p": {"electrons_per_atom": 2.1, "centre_eV": -4.14, "lower_mark_eV": -9.0, "upper_mark_eV": -0.8}, "Al 3p": {"electrons_per_atom": 1.8, "centre_eV": -5.11, "lower_mark_eV": -10.0, "upper_mark_eV": -1.0}}, "states_at_the_fermi_level_per_eV_per_atom": 0.34, "mean_states_per_eV_per_atom_in_ranges_from_the_fermi_level": {"−1.5 to 0 eV": 0.34, "−0.3 to 0 eV": 0.33, "0 to 0.3 eV": 0.37, "0 to 1.5 eV": 0.37}, "shares_at_the_fermi_level_percent": {"Ga 4p": 59, "Ga 4s": 24, "Al 3p": 5, "the rest": 12}, "states_at_the_fermi_level_per_eV_per_atom_of_its_element": {"Ga 4s": 0.11, "Ga 4p": 0.27, "Al 3p": 0.2}}, "ground_state": {"method": "r²SCAN", "program": "our DFT code", "energy_above_hull_meV_per_atom": 95, "magnetic_order": "none"}, "notes_on_the_results": {"notes": ["Within 1.5 eV of the Fermi level the density of states, per eV and atom and averaged over about 0.1 eV, is highest (0.39) at +1.10 eV. Within 1.5 eV of the Fermi level it is lowest (0.31) at −0.60 eV."]}, "run_times": {"this_property": ["Our DFT code, r²SCAN single point with density of states (12 atoms, 243 k-points, 1,536-point k-mesh for the density of states): 18 s on 16 vCPUs (AMD EPYC)."]}}